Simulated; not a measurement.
{"formula": "NaBa4Sb3O12", "space_group": "Im-3m", "property": "point defect", "of": {"defect": "N on O's site", "site": ["O", "12d", 0.25, 0, 0.5]}, "method": {"name": "HSE06 supercell at one k-point, with the atoms held where r²SCAN left them after a search in PBEsol, and corrected for its size", "program": "VASP 6.6.1, with our DFT code for the band gap and the permittivities, and pydefect 0.10.1 for the correction"}, "notes": ["VASP then ran HSE06 on three of the defect's structures and on the perfect cell, with the atoms held. Those are the states that were stable in r²SCAN or might become so, and the hybrid hasn't tested any other charge. The valence-band top is the perfect cell's highest level, moved by r²SCAN's step from its k-point to the true top, and the gap of 3.6 eV is HSE06's by our DFT code. These values leave out spin–orbit coupling, which hardly changes the ground state's gap.", "Each charge's spin was chosen at a k-point that splits degenerate levels, and in PBEsol unless another came close there, so a higher one may be the true one. Only the nearest neighbours are listed, so longer bonds may be left out.", "The remaining notes are on the crystal's structure and ground state.", "The gap in r²SCAN is typically 20 to 30% too narrow, by our tests."], "caution": "Some of these results are doubtful; see the notes after them.", "values": {"host_band_gap_eV": 3.58, "stable_charges": [1, 0, -1], "transition_levels": [{"charges": "+1/0", "above_valence_band_eV": 1.19, "below_conduction_band_eV": 2.39}, {"charges": "0/-1", "above_valence_band_eV": 1.92, "below_conduction_band_eV": 1.66}]}, "structure": {"cell": {"a": 8.3}, "sites": [["Na", "2a", 0, 0, 0], ["Ba", "8c", 0.25, 0.25, 0.25], ["Sb", "6b", 0, 0.5, 0.5], ["O", "12d", 0.25, 0, 0.5], ["O", "12e", 0.2724, 0, 0]], "relaxed_in": "r²SCAN", "starting_structure": "a measured one from the Crystallography Open Database"}, "ground_state": {"method": "r²SCAN", "program": "our DFT code", "energy_above_hull_meV_per_atom": 0, "magnetic_order": "none"}, "notes_on_the_results": {"notes": ["Charges from +1 to −1 were calculated, in a supercell of 80 atoms whose images lie 11.7 Å apart. There, at one mean-value k-point, away from Γ, VASP relaxed ten defect structures with PBEsol, and then, with r²SCAN, the best at each charge that the defect held. A relaxation stops, often at its first step in the second functional, once it is predicted to gain under 4 meV more in the first or 8 meV in the second, and that gain is counted. One that runs out of steps may have up to 50 meV left. The size correction (after Kumagai and Oba) uses a static permittivity of 23. Of two sites it is on the one that is lowest at a charge of −1, by 0.56 eV in PBEsol. Its other charges were started only there, and on another site its levels may differ.", "As the Fermi level rises through the gap, the defect's charge goes from +1 to 0, then −1. (+1/0) lies 1.19 eV above the valence-band top and 2.39 eV below the conduction-band bottom. (0/−1) lies 1.92 eV above the valence-band top and 1.66 eV below the conduction-band bottom.", "Counting from the valence-band top, the study from r²SCAN's energies, in the same gap, has (+1/0) at 1.31 eV; (0/−1) at 2.00 eV.", "At a charge of −1, it has 2 Sb at 2.00 Å and 4 Ba at 2.91 Å, where O had 2 Sb at 2.08 Å and 4 Ba at 2.93 Å. At a charge of 0, with one unpaired electron and 75% of the atoms' spin on one N, it has 2 Sb at 2.11 Å and 4 Ba at 2.97 Å, where O had 2 Sb at 2.08 Å and 4 Ba at 2.93 Å. At a charge of +1, with two unpaired electrons and 73% of the atoms' spin on one N, it has 2 Sb at 2.18 Å and 4 Ba at 3.00 Å, where O had 2 Sb at 2.08 Å and 4 Ba at 2.93 Å.", "HSE06 often makes so wide a gap too narrow, by a few tenths of an eV or, in the widest, by over 2 eV, so levels may lie further from one edge or both than is given, and one just inside the true gap may be missed."], "on_the_method": {"known_error": "Only two deep acceptors' levels were checked, which were 0.06 and 0.13 eV deeper than measured."}}, "run_times": {"this_property": ["Our DFT code, r²SCAN single point (20 atoms, 32 k-points): 13 s on 4 vCPUs (Intel Xeon).", "Our DFT code, HSE06 single point (20 atoms, 32 k-points): 36 s on 16 vCPUs (Intel Xeon).", "Our DFT code, r²SCAN single point with band energies (20 atoms, 4×4×4 k-mesh, bands at 4 k-points): 13 s on 4 vCPUs (Intel Xeon).", "Our DFT code, r²SCAN DFPT Γ-point phonons, permittivity and Born charges with their ground state (20 atoms, 4×4×4 k-mesh, further k-points of its own for the field's response): 60 s on 16 vCPUs (Intel Xeon).", "pydefect, finite-size charge corrections, 12 runs: 1 to 3 s each on 4 vCPUs, summing to 22 s.", "Its runs, timed or not, include those on the perfect crystal, and the semilocal search for the defect's structures."]}}